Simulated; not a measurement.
{"formula": "CsBiSnTe3", "space_group": "P2_1/m", "property": "orbital make-up of the electronic states", "method": {"name": "r²SCAN+rVV10, with Löwdin's projections of the states", "program": "our DFT code", "known_error": "In our tests on 61 crystals, our DFT code and VASP agreed within 0.05 eV on a centre and 1 point on a share nine times in ten, but another choice of orbitals often changes a share by 10 to 60% of itself, and typically moves a centre by 0.1 eV, or by 0.3 for an early metal's d and 0.7 for a metal's p."}, "notes": ["Our DFT code projects the states on free atoms' orbitals, made orthogonal by Löwdin's method, and our own script averages over energy, so counts and shares are approximate.", "A shell's centre is the mean energy of the middle 80% of its filled states, over all its element's atoms, and its marks are the means around their 10% and 90% points. Its count includes its share of the bonds, so a formally empty shell has one too.", "Energies are from the valence-band top, and states are counted down to −17 eV. A shell may have gaps between its marks, so its centre is a mean and needn't be a level. Weight in a distant band can pull a mark far out, and the centre too.", "The shares of the highest filled and the lowest empty state are means over any states that are degenerate with them. Those within 0.3 eV can differ, since a flatter band nearby can outweigh that state.", "The rest of the states lies in shells that aren't named, such as most elements' outer s, or in no orbital, as between the atoms. Most metals' empty p shells aren't projected on, so their neighbours' counts and shares take in part of that weight.", "The empty d shell of Cs isn't projected on, so the other atoms' shares take in part of that weight.", "These states are calculated without spin–orbit coupling, which would split Bi 6p, Cs 5p, Sn 5p and Te 5p, and could mix or swap the make-up of the band edges.", "The remaining notes are on the crystal's structure and ground state.", "The ground state's two gaps alone don't show whether spin–orbit coupling has inverted the bands.", "Without spin–orbit coupling, the gap in r²SCAN+rVV10 of a compound of Pb, Bi or Po can be far wider than the real one, as it is in PbTe and Bi₂Te₃.", "With spin–orbit coupling a gap in r²SCAN+rVV10 is usually too narrow, unless the bands are inverted, so it needn't be nearer the real one than the gap without."], "values": {"filled_shells": {"Cs 5p": {"electrons_per_atom": 6.0, "centre_eV": -9.06, "lower_mark_eV": -9.3, "upper_mark_eV": -8.9}, "Bi 6s": {"electrons_per_atom": 2.0, "centre_eV": -10.7, "lower_mark_eV": -12.8, "upper_mark_eV": -4.0}, "Bi 6p": {"electrons_per_atom": 2.5, "centre_eV": null, "lower_mark_eV": null, "upper_mark_eV": -2.1}, "Sn 5s": {"electrons_per_atom": 1.7, "centre_eV": -6.45, "lower_mark_eV": -10.2, "upper_mark_eV": -1.1}, "Sn 5p": {"electrons_per_atom": 2.2, "centre_eV": null, "lower_mark_eV": null, "upper_mark_eV": -1.1}, "Te 5s": {"electrons_per_atom": 1.8, "centre_eV": -10.7, "lower_mark_eV": -12.0, "upper_mark_eV": -7.6}, "Te 5p": {"electrons_per_atom": 4.5, "centre_eV": -2.06, "lower_mark_eV": -4.5, "upper_mark_eV": -0.8}}, "shares_within_0.3_eV_of_the_valence_band_top_percent": {"Te 5p": 62, "Sn 5s": 21, "Sn 5p": 11, "Bi 6p": 1, "Te 5s": 1, "Bi 6s": 1, "the rest": 4}, "shares_within_0.3_eV_of_the_conduction_band_bottom_percent": {"Sn 5p": 34, "Bi 6p": 22, "Te 5p": 21, "Te 5s": 8, "Sn 5s": 7, "the rest": 8}, "shares_of_the_highest_filled_state_percent": {"Te 5p": 60, "Sn 5s": 21, "Sn 5p": 13, "Bi 6s": 1, "Te 5s": 1, "Bi 6p": 1, "the rest": 4}, "shares_of_the_lowest_empty_state_percent": {"Sn 5p": 42, "Bi 6p": 14, "Te 5p": 14, "Sn 5s": 10, "Te 5s": 10, "the rest": 10}}, "structure": {"cell": {"a": 9.727, "b": 4.436, "c": 12.238, "beta": 111.62}, "sites": [["Cs", "2e", 0.2281, 0.25, 0.2774], ["Bi", "2e", 0.6298, 0.25, 0.1548], ["Sn", "2e", 0.1256, 0.25, 0.5516], ["Te", "2e", 0.1218, 0.25, 0.7835], ["Te", "2e", 0.6116, 0.25, 0.9011], ["Te", "2e", 0.6588, 0.25, 0.4256]], "relaxed_in": "r²SCAN+rVV10", "starting_structure": "a calculated one from the Alexandria database"}, "ground_state": {"method": "r²SCAN+rVV10", "program": "our DFT code", "energy_above_hull_meV_per_atom": 0, "magnetic_order": "none"}, "notes_on_the_results": {"notes": ["Part of Bi 6p lies far down, among the s bands, which pull its lower mark down to −9.2 eV, and can pull its centre too, which comes out at −3.74 eV, so neither is given as a value.", "Part of Sn 5p lies far down, among the s bands, which pull its lower mark down to −9.9 eV, and can pull its centre too, which comes out at −3.35 eV, so neither is given as a value.", "The highest energy at which Cs 5p holds most of the states is −8.78 eV, with no empty range between that and the next filled states."]}, "run_times": {"this_property": ["Our DFT code, r²SCAN+rVV10 single point with density of states (12 atoms, 54 k-points, 390-point k-mesh for the density of states): 84 s on 16 vCPUs (Intel Xeon)."]}}